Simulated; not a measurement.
{"formula": "YCoC2", "space_group": "Cmcm", "property": "relaxed structure and formation energy", "method": {"name": "r²SCAN", "program": "dft", "known_error": "On alloys and other crystals with few anions or none in our tests, it missed measured formation enthalpies by 0.05 eV per atom and volumes by 1.5% on average. Its competing phases and elements may have used any of our builds. Put on one zero, their energies agreed within 0.13 meV per atom in nine of ten, but about one magnetic run in fifty ended in another state."}, "notes": ["A learned potential took the relaxation's first steps, and DFT finished it. No distortion of lower symmetry was looked for, except any that an order of spins or orbitals brings, so the crystal may be unstable against one.", "The hull is built from a list of measured and predicted phases of these elements, in the same method. Most of those were relaxed by a learned potential and then loosely by DFT, which in a few left the potential's cell as it was.", "In our tests the cohesive energies of 22 transition metals missed by 0.4 eV per atom on average, and a compound carries its elements' errors in proportion.", "The states at the Fermi level are averaged over about 0.1 eV.", "The formation energy is relative to hcp Y (ferromagnetic in r²SCAN, unlike the real metal; the moments lower that metal by about 40 meV per Y atom), ferromagnetic fcc Co (lower in r²SCAN than its usual form) and graphite.", "r²SCAN puts the magnetic metals Cr, Fe and Co too low in energy beside many of their compounds, so one that has been made can seem unstable, most of all where that element is among its competing phases. In our tests, the formation energies of CoSb, Co₂P, Zr₂Co, HfCo₂, FeGe, FeSi and Cr₃Si lay about 0.1 to 0.2 eV per atom above measured ones, but those of Pt's alloys with Cr or Fe (CrPt₃, FePt, FePt₃ and Fe₃Pt) lay about as far below."], "caution": "Some of these results are doubtful; see the notes after them.", "values": {"formation_energy_eV_per_atom": -0.349, "energy_above_hull_meV_per_atom": 38, "cohesive_energy_eV_per_atom": 6.37, "band_gap_eV": 0.0, "states_at_fermi_level_per_eV_per_atom": 0.11, "unenhanced_sommerfeld_coefficient_mJ_per_K2_per_mol_of_atoms": 0.27, "density_g_per_cm3": 6.22, "volume_Å3_per_atom": 11.47, "magnetic_order": "none", "dimensions_of_bonding": 3, "is_polar": false, "nearest_neighbours_Å": {"C–C": 1.39, "Co–C": 1.98, "Y–C": 2.53}, "neighbours": {"Y": "8 C (2 at 2.53, 2 at 2.55 and 4 at 2.67 Å), 6 Co (4 at 2.91 and 2 at 3.18 Å) and 4 Y at 3.43 Å [2 more C at 3.50 Å]", "Co": "4 C at 1.98 Å, 2 Co at 2.43 Å and 6 Y (4 at 2.91 and 2 at 3.18 Å)", "C": "1 C at 1.39 Å, 2 Co at 1.98 Å and 4 Y (1 at 2.53, 1 at 2.55 and 2 at 2.67 Å)"}, "lowest_mixture_of_other_formulas": [{"formula": "Y2CoC4", "space_group": "Ibam", "share_of_atoms": 0.875, "formation_energy_eV_per_atom": -0.369, "structure_is_by_analogy": true}, {"formula": "Co", "share_of_atoms": 0.125}], "energy_above_that_mixture_meV_per_atom": -26}, "structure": {"cell": {"a": 4.118, "b": 9.186, "c": 4.852}, "sites": [["Y", "4c", 0, 0.3196, 0.25], ["Co", "4a", 0, 0, 0], ["C", "8g", 0.169, 0.5845, 0.25]], "relaxed_in": "r²SCAN", "before_relaxation": {"source": "a calculated one from the Alexandria database", "space_group": "Cmcm", "cell": {"a": 4.144, "b": 9.216, "c": 4.889}, "sites": [["Y", "4c", 0, 0.3187, 0.25], ["Co", "4a", 0, 0, 0], ["C", "8g", 0.1685, 0.5841, 0.25]]}}, "notes_on_the_results": {"notes": ["Through its 8 C, Y shares faces with 2 Y, edges with 6 Y and 6 Co, and corners with 4 Y and 4 Co. Through its 4 C, Co shares edges with 6 Y and 2 Co, and corners with 4 Y.", "The crystal lies 38 meV per atom above another structure of this formula, one built by analogy with a form of SmCoC₂, in space group Cc. That structure has a formation energy of −0.387 eV per atom and 12.0 Å³ per atom, and is listed with 8 atoms in its primitive cell. On its own mesh of k-points, that structure's gap is zero in r²SCAN.", "Another structure of this formula, one from the Materials Project in space group Amm2, lies 33 meV per atom below the crystal.", "No lower state came from starting with parallel or opposed spins.", "It has no gap, as the valence and conduction bands overlap, by at least 0.26 eV."]}, "run_times": {"relaxation_and_ground_state": ["The learned potential PET-OMat, first guess at the structure, which DFT may not use (8 atoms): 7 s on 4 vCPUs (AMD EPYC).", "r²SCAN single point, 7 runs (8 atoms): from 8 s (360 k-points, light settings) to 20 s (360 k-points, spin-polarised, light settings) on 4 vCPUs (Intel Xeon), summing to 88 s.", "r²SCAN single point, 4 runs (16 atoms, spin-polarised, light settings): from 15 s (180 k-points) to 27 s (192 k-points) on 16 vCPUs (Intel Xeon), summing to 85 s.", "r²SCAN relaxation (8 atoms, 384 k-points, 6 steps): 11 s on 16 vCPUs (Intel Xeon).", "r²SCAN single point with band energies, 2 runs (8 atoms, 480 k-points): 7 s (bands at 394 k-points) and 17 s (bands at 1,248 k-points) on 16 vCPUs (Intel Xeon).", "r²SCAN single point with band energies, 2 runs (8 atoms, 480 k-points): 7 s (bands at 26 k-points) and 19 s (bands at 62 k-points) on 4 vCPUs (Intel Xeon).", "Together these used 40 vCPU-minutes."]}}